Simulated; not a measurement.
{"formula": "InNb3S6", "space_group": "P6_3/mcm", "property": "relaxed structure and formation energy", "method": {"name": "r²SCAN", "program": "dft", "known_error": "On compounds other than oxides and halides in our tests, it missed measured formation enthalpies by 0.06 eV per atom and volumes by 1.6% on average. Its competing phases and elements may have used any of our builds. Put on one zero, their energies agreed within 0.13 meV per atom in nine of ten, but about one magnetic run in fifty ended in another state."}, "notes": ["A learned potential took the relaxation's first steps, and DFT finished it. No distortion of lower symmetry was looked for, except any that an order of spins or orbitals brings, so the crystal may be unstable against one.", "The hull is built from a list of measured and predicted phases of these elements, in the same method. Most of those were relaxed by a learned potential and then loosely by DFT, which in a few left the potential's cell as it was.", "In our tests the cohesive energies of 22 transition metals missed by 0.4 eV per atom on average, and a compound carries its elements' errors in proportion.", "The states at the Fermi level are averaged over about 0.1 eV.", "A label such as Nb1 counts that element's sites, in the structure's order.", "The formation energy is relative to tetragonal In, bcc Nb and orthorhombic S₈.", "Our list of phases has no other structure of this formula, so none was compared."], "structure": {"cell": {"a": 5.824, "c": 13.608}, "sites": [["In", "2b", 0, 0, 0], ["Nb", "2a", 0, 0, 0.25], ["Nb", "4c", "1/3", "2/3", 0.25], ["S", "12k", 0.3343, 0, 0.1354]], "relaxed_in": "r²SCAN", "before_relaxation": {"source": "a guess, made by putting other elements into another crystal's structure, and relaxing or resizing it with learned potentials", "space_group": "P6_3/mcm", "cell": {"a": 5.824, "c": 14.935}, "sites": [["In", "2b", 0, 0, 0], ["Nb", "2a", 0, 0, 0.25], ["Nb", "4c", "1/3", "2/3", 0.25], ["S", "12k", 0.3321, 0, 0.146]]}}, "values": {"formation_energy_eV_per_atom": -1.187, "energy_above_hull_meV_per_atom": 10, "cohesive_energy_eV_per_atom": 5.13, "band_gap_eV": 0.0, "states_at_fermi_level_per_eV_per_atom": 0.36, "unenhanced_sommerfeld_coefficient_mJ_per_K2_per_mol_of_atoms": 0.84, "density_g_per_cm3": 4.87, "volume_Å3_per_atom": 19.98, "magnetic_order": "none", "dimensions_of_bonding": 3, "is_polar": false, "nearest_neighbours_Å": {"Nb–S": 2.49, "In–S": 2.68}, "neighbours": {"In": "6 S at 2.68 Å [InS₆ octahedron, angles 78 to 102°]", "Nb1": "6 S at 2.49 Å and 6 Nb at 3.36 Å [NbS₆ trigonal prism]", "Nb2": "6 S at 2.49 Å and 6 Nb at 3.36 Å [NbS₆ trigonal prism]", "S": "3 Nb at 2.49 Å and 1 In at 2.68 Å"}, "shortest_distances_of_other_pairs_Å": {"In–Nb": 3.4}, "lowest_mixture_of_other_formulas": [{"formula": "Nb2S3", "space_group": "P6_322", "share_of_atoms": 0.75, "formation_energy_eV_per_atom": -1.341, "structure_is_from": "our own calculations"}, {"formula": "In2S3", "space_group": "I4_1/amd", "share_of_atoms": 0.25, "formation_energy_eV_per_atom": -0.767, "structure_is_from": "the Materials Project"}], "energy_above_that_mixture_meV_per_atom": 10}, "notes_on_the_results": {"notes": ["Through its 6 S, In shares faces with 2 Nb, and corners with 12 Nb. Through its 6 S, Nb1 shares faces with 2 In, and edges with 6 Nb. Through its 6 S, Nb2 shares edges with 6 Nb, and corners with 6 In.", "No lower state came from starting with parallel or opposed spins."]}, "run_times": {"relaxation_and_ground_state": ["The learned potential PET-MAD, first guess at the structure, which DFT may not use (20 atoms): 12 s on 4 vCPUs (AMD EPYC).", "r²SCAN single point, 3 runs (20 atoms): from 10 s (108 k-points, light settings) to 28 s (32 k-points, spin-polarised) on 4 vCPUs (AMD EPYC), summing to 52 s.", "r²SCAN single point, 8 runs: from 8 s (20 atoms, 108 k-points, spin-polarised, light settings) to 1.9 min (40 atoms, 54 k-points, spin-polarised, light settings) on 16 vCPUs, summing to 4.7 min.", "r²SCAN relaxation, 3 runs (20 atoms, 147 k-points): from 9 s (2 steps) to 37 s (spin-polarised, 9 steps) on 16 vCPUs (AMD EPYC), summing to 79 s.", "r²SCAN single point with band energies (20 atoms, 147 k-points, bands at 72 k-points): 11 s on 16 vCPUs (AMD EPYC).", "Together these used 1.7 vCPU-hours."]}}